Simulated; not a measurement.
{"material": "amorphous Ge₂₇Se₅₀S₂₃", "family": "selector and phase-change alloys", "design": {"base": "Se", "second": "S", "second_percent": 23, "third": "Ge", "third_percent": 27, "fourth": null, "fourth_percent": 0}, "nominal_atomic_percent": {"Ge": 27.0, "S": 23.0, "Se": 50.0}, "method": "A learned potential (a NEP) cooled 6 melts of about 100 atoms (starting temperature 1200 K) at 0.7 K/ps, under 0.3 GPa, and another, PET-MAD, annealed them. r²SCAN+rVV10 then relaxed each glass's atoms and volume at 0 K. The melts were cooled under a load, which was chosen to bring six trial glasses near their measured densities. So fast a quench leaves more disorder than a real glass has, and the composition may really crystallise or unmix. VASP then calculated the cells in r²SCAN+rVV10 at one k-point, without spin. A cell counts as relaxed if no force is over 0.15 eV/Å. A learned potential proposes how the ions follow a strain or a field, and directions in which it slides are pinned. That can leave one cell's modulus a fifth too high. The moduli are Voigt's averages, an upper bound. Neighbours are counted within 0.4 Å of the sum of their covalent radii but not across four-membered rings, and their means are over the atoms. The mean bond length averages each kind of bond's median. The formation energy is from the elements' crystals and molecules, whose runs had their own cutoff and k-meshes, with no correction. The electrons' responses are plain r²SCAN's. The spectrum is of independent electrons on a finer mesh, with the empty bands raised by HSE06's shift. Tauc's line is fitted where α is 100,000 to 400,000 per cm. The index is at 1550 nm, from that spectrum alone. The index leaves out the defects' absorption, below the Tauc gap or under 0.25 eV in r²SCAN. A nearly gapless cell's index can be a fifth from the others'.", "check_against_measurements": {"summary": "Against measurements on chalcogenide films and glasses, this method's mean error, and its root-mean-square error in a change, were: density 3% low and 4% (32 cases, and 1 with no value); Young's modulus 14% low and 20% (32 cases); index 7% high and 11% (18 cases); dielectric constant κ 4% high and 24% (8 cases, and 2 with no value); Tauc gap 22% low and 29% (27 cases). Over amorphous materials of all sorts, they were 1% high and 2% for 50 bond lengths, and 1% high and 13% for 53 coordination numbers. Between like materials the Tauc gap did no better than predicting no change. There were too few cases to judge dielectric constant κ. No formation energy or thermal conductivity was compared.", "properties": {"density": {"bar": "met", "least_change_taken_as_resolved": "10%"}, "Young's modulus": {"bar": "missed, with an error in a change of 20%, against a bar of 13% and 44% for predicting no change", "least_change_taken_as_resolved": "22%"}, "refractive index": {"bar": "missed, with an error in a change of 11%, against a bar of 3.5% and 22% for predicting no change", "least_change_taken_as_resolved": "13%"}, "mean bond length": {"bar": "missed, with an error in a change of 2.7% among films, against a bar of 2% and 22% for predicting no change", "least_change_taken_as_resolved": "4%"}, "mean coordination number": {"bar": "missed, with an error in a change of 13% (15% among films), against a bar of 10% and 69% for predicting no change", "least_change_taken_as_resolved": "17%"}}, "failed": {"Tauc gap, between like materials": "an error in a change of 29%, against a bar of 9% and 24% for predicting no change"}}, "remarks": ["Tauc's line is fitted to the cells' mean r²SCAN spectrum of independent electrons, raised by that much, where α is 100,000 to 400,000 cm⁻¹."], "density_g_per_cm3": {"mean": 3.655, "standard_error": 0.031, "cells": 6}, "youngs_modulus_gpa": {"mean": 12.807, "standard_error": 1.12, "cells": 6}, "refractive_index": {"mean": 2.284, "standard_error": 0.026, "cells": 4}, "static_dielectric_constant": {"mean": 6.916, "standard_error": 0.336, "cells": 4}, "tauc_gap_ev": {"mean": 2.088, "standard_error": 0.051, "cells": 4}, "mean_coordination": {"mean": 2.54, "standard_error": 0.0, "cells": 6}, "mean_bond_length_angstrom": {"mean": 2.323, "standard_error": 0.001, "cells": 6}, "formation_energy_ev_per_atom": {"mean": -0.184, "standard_error": 0.004, "cells": 6}, "reuss_lower_bound_on_youngs_modulus_gpa": 8.933, "neighbours": {"Ge": {"S": {"number": 1.451, "median_distance_angstrom": 2.242}, "Se": {"number": 2.543, "median_distance_angstrom": 2.377}}, "S": {"Ge": {"number": 1.703, "median_distance_angstrom": 2.242}, "S": {"number": 0.043, "median_distance_angstrom": 2.015}, "Se": {"number": 0.254, "median_distance_angstrom": 2.204}}, "Se": {"Ge": {"number": 1.373, "median_distance_angstrom": 2.377}, "S": {"number": 0.117, "median_distance_angstrom": 2.204}, "Se": {"number": 0.513, "median_distance_angstrom": 2.351}}}, "spectrum": {"note": "Near and below the gap it includes the defect states that so fast a quench leaves.", "photon_energy_ev": [1.1, 1.6, 2.1, 2.6, 3.1, 3.6, 4.1, 4.6, 5.1], "epsilon_2": [0.0, 0.051, 0.166, 0.834, 2.475, 4.415, 4.923, 4.496, 4.814]}, "notes_on_the_results": {"remarks": ["HSE06's highest filled and lowest empty levels at Γ, which may be a defect's, lie 2.24, 2.46, 1.98, 1.31 eV apart in the cells. It puts the six levels on each side of the gap 0.66 eV further apart, on average, than r²SCAN does.", "The cells' own indices are 2.297, 2.273, 2.220, 2.344, and those cells' mean density is 3.655 g/cm³."]}, "run_times": ["melt and quench on a learned NEP in LAMMPS, and an anneal on PET-MAD-S 1.6, 6 runs (100 atoms): 757 to 794 s each on 4 vCPUs (Intel Xeon).", "r²SCAN+rVV10 relaxation in VASP, 6 runs (100 atoms): 533 to 3,164 s each on 16 vCPUs (AMD EPYC, Intel Xeon).", "r²SCAN response to a field in VASP, 4 runs (100 atoms): 1,099 to 3,810 s each on 16 vCPUs (AMD EPYC, Intel Xeon).", "r²SCAN+rVV10 force constants in VASP, 4 runs (100 atoms): 604 to 1,057 s each on 16 vCPUs (AMD EPYC, Intel Xeon).", "r²SCAN+rVV10 elastic constants in VASP, 6 runs (100 atoms): 1,010 to 2,353 s each on 16 vCPUs (AMD EPYC, Intel Xeon).", "HSE06 levels in VASP, 4 runs (100 atoms): 175 to 291 s each on 16 vCPUs (AMD EPYC, Intel Xeon).", "r²SCAN optical spectrum in VASP, 4 runs (100 atoms): 605 to 1,133 s each on 16 vCPUs (AMD EPYC, Intel Xeon)."]}